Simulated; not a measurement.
{"formula": "TiCu", "space_group": "P4/nmm", "property": "lattice thermal conductivity", "of": {"temperature_K": 300}, "method": {"name": "the phonons' Boltzmann equation with three-phonon, four-phonon and isotope scattering but none by electrons, and wave-like tunnelling between branches, on forces from r²SCAN", "program": "The DFT code, phono3py 4.13 and FourPhonon 1.3, with our own scripts for the force constants", "known_error": "In our test on six metals, against the lattice's part in published calculations that have the electrons' scattering, three came within 15% and three were about 2 to 4 times too high, and four carbides and nitrides that we checked for their high values were 4 to 9 times too high."}, "notes": ["The conductivity is a mean over directions, for the perfect lattice as it is at 0 K, whether or not that survives to this temperature.", "The force constants were fitted to the forces in 96 randomly displaced supercells, without the long-range forces of Born charges, which need a gap.", "In r²SCAN the crystal has no gap, or one of under 0.1 eV. Heat that electrons carry, which is most of a good metal's, is left out, and so is their scattering of phonons. In our test, InAs, InSb and black phosphorus, whose calculated gaps are under 0.1 eV, came within 13% of their measured conductivities. Cu, TiC and θ-TaN came within 15% of the lattice's part in published calculations that have that scattering, but W was 4 times as high. Al was about 2 to 3.5 times as high as published even without it.", "The strongest bonds set the cubic forces' share, which says little of a loosely held atom.", "The carriers' medians are weighted by the heat that each mode carries, and that of the free path needn't be the product of the other two. These medians follow whichever modes still carry the heat, so more scattering can raise them.", "Branches are counted from the lowest at each wavevector.", "The phonons' mesh has 3,971 wavevectors, and a listed mode's share of the heat is that of all its equivalent wavevectors together. The modes nearest Γ also stand for the longer waves that the mesh misses, so their shares, and those of the lowest frequencies, depend on the mesh.", "Tunnelling between branches is in the conductivity, and is left out of the shares of the heat and of the medians. Tunnelling isn't calculated again for any figure in grains, with one isotope or without four-phonon scattering.", "The grains' walls are taken to scatter every phonon.", "The heat capacity and the diffusivity too are the vibrations' alone.", "The supercells' electrons are smeared by 0.2 eV, which weakens any anomaly that comes from the Fermi surface.", "Wavevectors q are in the reciprocal axes of the conventional cell."], "caution": "The crystal's structure or ground state is in some doubt; see the notes after the results.", "values": {"conductivity_W_per_m_K": 11, "conductivity_by_axis_W_per_m_K": {"a": 11, "b": 11, "c": 11}, "isotopically_pure_conductivity_W_per_m_K": 11, "conductivity_in_100_nm_grains_W_per_m_K": 8.2, "lattice_thermal_diffusivity_mm2_per_s": 4.0, "isochoric_heat_capacity_MJ_per_m3_K": 2.72, "heat_carriers": {"median_free_path_nm": 16, "median_speed_km_per_s": 2.7, "median_lifetime_ps": 5.7, "percent_of_heat_capacity_that_carries_half_the_heat": 3.8}, "frequency_below_which_heat_is_carried_cm-1": {"50%": 95, "90%": 195}, "percent_of_heat_by_frequency_cm-1": {"0 to 25": 5, "25 to 50": 17, "50 to 75": 15, "75 to 100": 16, "100 to 125": 13, "125 to 150": 12, "150 to 175": 10, "175 to 200": 2, "200 to 225": 3, "225 to 250": 3, "over 250": 3}, "percent_of_heat_by_branch": {"1": 23, "2": 19, "3": 28, "4": 9, "5": 7, "6": 3, "7 to 12": 10}, "modes_that_carry_the_most_heat": [{"branch": 3, "at": "q = (1/19, 0, 0)", "equivalent_wavevectors": 4, "frequency_cm-1": 31, "speed_km_per_s": 5.3, "lifetime_ps": 120, "percent_of_heat": 4.2}, {"branch": 3, "at": "q = (0, 0, 1/11)", "equivalent_wavevectors": 2, "frequency_cm-1": 29, "speed_km_per_s": 5.5, "lifetime_ps": 160, "percent_of_heat": 2.7}, {"branch": 3, "at": "q = (1/19, 0, 1/11)", "equivalent_wavevectors": 8, "frequency_cm-1": 46, "speed_km_per_s": 6.0, "lifetime_ps": 22, "percent_of_heat": 1.7}, {"branch": 1, "at": "q = (1/19, 0, 1/11)", "equivalent_wavevectors": 8, "frequency_cm-1": 19, "speed_km_per_s": 2.5, "lifetime_ps": 120, "percent_of_heat": 1.6}, {"branch": 3, "at": "q = (1/19, 1/19, 1/11)", "equivalent_wavevectors": 8, "frequency_cm-1": 60, "speed_km_per_s": 6.1, "lifetime_ps": 14, "percent_of_heat": 1.0}, {"branch": 3, "at": "q = (2/19, 1/19, 1/11)", "equivalent_wavevectors": 16, "frequency_cm-1": 82, "speed_km_per_s": 5.6, "lifetime_ps": 9.0, "percent_of_heat": 0.9}, {"branch": 2, "at": "q = (1/19, 0, 0)", "equivalent_wavevectors": 4, "frequency_cm-1": 22, "speed_km_per_s": 3.9, "lifetime_ps": 45, "percent_of_heat": 0.9}, {"branch": 1, "at": "q = (1/19, 1/19, 0)", "equivalent_wavevectors": 4, "frequency_cm-1": 18, "speed_km_per_s": 2.2, "lifetime_ps": 160, "percent_of_heat": 0.8}], "heat_capacity_weighted_anharmonic_linewidth_percent_of_frequency": 1.1, "cubic_forces_at_classical_thermal_displacements_percent_of_harmonic": 14, "four_phonon_percent_of_heat_carrying_phonons_scattering": 10, "tunnelling_percent_of_conductivity": 1}, "structure": {"origin_choice": 2, "cell": {"a": 3.1, "c": 5.868}, "sites": [["Ti", "2c", 0.25, 0.25, 0.1459], ["Cu", "2c", 0.25, 0.25, 0.6092]], "relaxed_in": "r²SCAN", "starting_structure": "a measured one from the Crystallography Open Database"}, "ground_state": {"method": "r²SCAN", "program": "dft", "energy_above_hull_meV_per_atom": 0, "magnetic_order": "none"}, "notes_on_the_results": {"notes": ["The conductivity would be 12% higher without four-phonon scattering, and unchanged in the relaxation-time approximation.", "Our own correction for the longest sound waves, which phono3py's mesh samples poorly, gives 7% of the conductivity.", "A separate calculation of its harmonic spectrum, by frozen waves, found no imaginary mode at its own wavevectors.", "The remaining notes are on the crystal's structure and ground state.", "Learned potentials relaxed some other structures of this formula and put them higher, and DFT didn't calculate them, so one may still be lower."]}, "run_times": {"this_property": ["Drawing of randomly displaced supercells: 1 s on 4 vCPUs (Intel Xeon).", "r²SCAN single point, 88 runs: from 13 s (20 atoms, 4×4×4 k-mesh) to 2.4 min (32 atoms, 100 k-points) on 16 vCPUs, summing to 59 min.", "r²SCAN single point, 12 runs (16 atoms): from 37 s to 66 s (both of those: 4×4×4 k-mesh) on 4 vCPUs, summing to 9.2 min.", "phono3py and FourPhonon, phonon Boltzmann transport with three-phonon scattering and randomly sampled four-phonon processes, after a fit of force constants to given forces (4 atoms, 3,971 three-phonon q-points): 4.2 min on 16 vCPUs (Intel Xeon).", "Together these used 17 vCPU-hours."]}}